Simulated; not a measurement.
{"formula": "SrLaAlO4", "space_group": "I4mm", "property": "phonon spectrum", "method": {"name": "harmonic phonons by finite displacements in r²SCAN", "program": "The DFT code for the forces and phonopy 4.13 for the interpolation, with our own scripts for the force constants and sums", "known_error": "In our tests of r²SCAN on insulators without moments, the highest optical frequency at Γ, without any longitudinal shift, was typically 1.3% from the measured one (91 crystals) and the entropy at 298 K 1.2% (62), with nine in ten within about 6 and 4%, but one soft polar mode was 30% too low."}, "notes": ["The force constants are from frozen waves at 14 distinct wavevectors, on a superlattice that is at least 20 Å across.", "The LO–TO splitting is from Born charges and ε∞ found by perturbation theory with r²SCAN.", "The optical frequencies at Γ are without the shift of the longitudinal modes.", "The sums over the modes are given whether or not the crystal survives to each temperature, and leave out anharmonicity and thermal expansion.", "An instability between the calculated wavevectors could be missed, as could a weak one to a uniform strain.", "The Debye temperature is that of a Debye spectrum with the same mean frequency, and can lie far from the usual one, which rests on the sound waves.", "The dispersion's lines are in the reciprocal axes of the conventional cell, and run from Γ up to the wave that doubles the primitive cell. A point with * is interpolated, which is least sure for the lowest branches, and can make a real mode imaginary. At ζ = 0 the longitudinal modes have their shift for that direction.", "Wavevectors q are in the reciprocal axes of the conventional cell.", "The remaining notes are on the crystal's structure and ground state.", "The gap in r²SCAN is typically 20 to 30% too narrow, by our tests."], "structure": {"cell": {"a": 3.766, "c": 12.512}, "sites": [["Sr", "2a", 0, 0, 0], ["La", "2a", 0, 0, 0.2838], ["Al", "2a", 0, 0, 0.6365], ["O", "2a", 0, 0, 0.4795], ["O", "2a", 0, 0, 0.8028], ["O", "4b", 0, 0.5, 0.1461]], "relaxed_in": "r²SCAN", "starting_structure": "a calculated one from the Materials Project"}, "values": {"has_imaginary_modes": false, "highest_frequency_cm-1": 743, "optical_frequencies_at_gamma_cm-1": [123, 123, 193, 193, 226, 247, 298, 298, 312, 312, 317, 357, 442, 442, 469, 574, 659, 659], "highest_longitudinal_frequency_at_gamma_cm-1": 714, "frequencies_at_zone_boundary_cm-1": {"q = (0, 0, 1)": [79, 79, 107, 107, 152, 173, 193, 193, 261, 277, 277, 328, 328, 355, 442, 442, 456, 572, 626, 659, 659], "q = (1/2, 0, 1/2)": [96, 121, 126, 131, 173, 193, 228, 236, 281, 314, 315, 372, 379, 403, 405, 410, 489, 504, 617, 647, 676], "q = (1/2, 1/2, 0)": [121, 123, 139, 154, 160, 179, 188, 211, 245, 279, 315, 318, 381, 430, 430, 436, 470, 535, 537, 552, 742]}, "dispersion_cm-1": {"(ζ, 0, 0)": {"ζ = 0": [0, 0, 0, 123, 127, 193, 226, 247, 295, 298, 299, 312, 314, 317, 357, 442, 469, 574, 576, 659, 714], "ζ = 1/4*": [79, 88, 122, 128, 137, 198, 211, 229, 287, 309, 326, 337, 346, 350, 408, 436, 436, 552, 588, 653, 704], "ζ = 1/2*": [97, 114, 126, 142, 169, 207, 210, 237, 281, 313, 329, 359, 379, 403, 408, 410, 484, 509, 615, 647, 676], "ζ = 3/4*": [95, 95, 118, 119, 178, 190, 203, 213, 268, 287, 295, 352, 357, 377, 422, 434, 465, 559, 578, 654, 696], "ζ = 1": [79, 79, 107, 107, 152, 173, 193, 193, 261, 277, 277, 328, 328, 355, 442, 442, 456, 572, 626, 659, 659]}, "(ζ, ζ, 0)": {"ζ = 0": [0, 0, 0, 123, 127, 193, 226, 247, 295, 298, 299, 312, 314, 317, 357, 442, 469, 574, 576, 659, 714], "ζ = 1/8*": [57, 61, 99, 124, 129, 198, 208, 238, 280, 312, 313, 322, 324, 346, 380, 451, 451, 562, 580, 639, 724], "ζ = 1/4*": [101, 109, 116, 140, 152, 190, 214, 223, 264, 299, 324, 332, 358, 409, 412, 420, 480, 531, 582, 582, 737], "ζ = 3/8*": [120, 122, 132, 149, 158, 185, 207, 233, 248, 275, 322, 327, 385, 390, 429, 476, 497, 502, 523, 574, 743], "ζ = 1/2": [121, 123, 139, 154, 160, 179, 188, 211, 245, 279, 315, 318, 381, 430, 430, 436, 470, 535, 537, 552, 742]}, "(0, 0, ζ)": {"ζ = 0": [0, 0, 0, 123, 123, 193, 193, 226, 272, 298, 298, 312, 312, 357, 442, 442, 460, 562, 635, 659, 659], "ζ = 1/4*": [26, 26, 45, 122, 122, 195, 195, 223, 270, 292, 292, 316, 316, 357, 443, 443, 460, 563, 634, 659, 659], "ζ = 1/2*": [50, 50, 87, 118, 118, 198, 198, 211, 266, 283, 283, 322, 322, 356, 443, 443, 458, 566, 631, 659, 659], "ζ = 3/4*": [70, 70, 112, 112, 126, 192, 196, 196, 262, 278, 278, 326, 326, 355, 442, 442, 457, 570, 627, 659, 659], "ζ = 1": [79, 79, 107, 107, 152, 173, 193, 193, 261, 277, 277, 328, 328, 355, 442, 442, 456, 572, 626, 659, 659]}}, "density_of_states": {"bin_width_cm-1": 40, "percent_of_modes": [0, 1, 8, 12, 8, 9, 5, 8, 7, 7, 7, 7, 4, 3, 5, 2, 1, 2, 3]}, "mean_frequency_cm-1": 333, "mean_frequency_by_element_cm-1": {"Sr": 161, "La": 143, "Al": 411, "O": 403}, "debye_temperature_of_the_mean_frequency_K": 638, "widest_gap_cm-1": 0, "zero_point_energy_meV_per_atom": 61.9, "vibrational_free_energy_meV_per_atom": {"50 K": 62, "100 K": 60, "200 K": 51, "298 K": 34, "600 K": -55, "1000 K": -228}, "vibrational_entropy_J_per_K_mol_atoms": {"50 K": 1.0, "100 K": 4.6, "200 K": 12.9, "298 K": 20.1, "600 K": 35.4, "1000 K": 47.6}, "isochoric_heat_capacity_J_per_K_mol_atoms": {"50 K": 2.7, "100 K": 8.2, "200 K": 15.9, "298 K": 19.7, "600 K": 23.4, "1000 K": 24.4}, "isochoric_specific_heat_at_298_K_J_per_g_K": 0.435, "mean_on_site_force_constant_N_per_m": {"Sr": 153, "La": 209, "Al": 299, "O": 176}, "rms_displacement_along_one_axis_at_298_K_Å": {"Sr": 0.067, "La": 0.063, "Al": 0.062, "O": 0.076}, "rms_displacement_along_one_axis_at_0_K_Å": {"Sr": 0.036, "La": 0.031, "Al": 0.043, "O": 0.056}, "rms_displacement_by_axis_at_298_K_Å": {"Sr": {"c": 0.061, "perpendicular to c": 0.07}, "La": {"c": 0.058, "perpendicular to c": 0.066}, "Al": {"c": 0.073, "perpendicular to c": 0.056}, "O": {"c": 0.075, "perpendicular to c": 0.077}}}, "ground_state": {"method": "r²SCAN", "program": "dft", "energy_above_hull_meV_per_atom": 5, "magnetic_order": "none"}, "notes_on_the_results": {"notes": ["The zone's boundary is listed only where a wave doubles the cell. The softest mode there has 67% of its kinetic energy on La, 13% on Sr and 13% on O, and moves the atoms mostly perpendicular to c. La moves furthest.", "The spectrum has no gap wider than 6 cm⁻¹.", "The remaining notes are on the crystal's structure and ground state.", "The crystal lies 5 meV per atom above another structure of this formula, one from our own calculations in space group C2/m."]}, "run_times": {"this_property": ["r²SCAN single point, 68 runs: from 9 s (7 atoms, 144 k-points) to 43 s (21 atoms, 48 k-points) on 4 vCPUs (AMD EPYC), summing to 29 min.", "r²SCAN single point, 85 runs (42 atoms, 24 k-points): 13 to 30 s each on 16 vCPUs (AMD EPYC), summing to 31 min.", "r²SCAN DFPT permittivity and Born charges with their ground state (7 atoms, 100 k-points, further k-points of its own for the field's response): 21 s on 4 vCPUs (AMD EPYC).", "phonopy, phonon spectrum and thermal properties from given force constants (7 atoms): 3 s on 4 vCPUs (Intel Xeon).", "phonopy, phonon density of states from given force constants (7 atoms): 3 s on 4 vCPUs (Intel Xeon).", "phonopy, phonon dispersion from given force constants (7 atoms): 1 s on 4 vCPUs (Intel Xeon).", "Together these used 10 vCPU-hours."]}}